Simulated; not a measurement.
{"title": "CH(CH₃)₂* → H* + C₃H₆(g), at the two atoms of one dimer (Ge–CH(CH₃)₂ and Ge–H) on otherwise H-covered Si(001)-2×1, with its top layer of Ge", "sort": "β-hydride elimination", "process": "epitaxy on Si from the vapour, or its doping, pretreatment or contamination", "equation": "CH(CH₃)₂* → H* + C₃H₆(g)", "surface": "H-covered Si(001)-2×1, with its top layer of Ge: rows of dimers, eight to a cell. Each dangling bond bears H, except at the reacting site. The site is the two atoms of one dimer (Ge and Ge), of which the first bears CH(CH₃)₂ and the second H. In the equation, * marks a group on the surface.", "series": [{"series": "β-hydride elimination, as the reaction changes (crystal: Si; face: (001)-2×1; cover of the other sites: H; site: the two atoms of one dimer; other atom's group: H; top layers: with its top layer of Ge)", "what_changes": "the reaction", "here": "CH(CH₃)₂* → H* + C₃H₆(g), at the two atoms of one dimer (Ge–CH(CH₃)₂ and Ge–H)"}, {"series": "β-hydride elimination, as the top layers change (reaction: CH(CH₃)₂* → H* + C₃H₆(g); crystal: Si; face: (001)-2×1; cover of the other sites: H; site: the two atoms of one dimer; other atom's group: H)", "what_changes": "the top layers", "here": "with its top layer of Ge, at the two atoms of one dimer (Ge–CH(CH₃)₂ and Ge–H)"}, {"series": "β-hydride elimination, as the cover of the other sites changes (reaction: CH(CH₃)₂* → H* + C₃H₆(g); crystal: Si; face: (001)-2×1; other atom's group: H; top layers: with its top layer of Ge; at the two atoms of one dimer (Ge–CH(CH₃)₂ and Ge–H))", "what_changes": "the cover of the other sites", "here": "H"}], "method": {"slab": "The slab has 7 atomic layers, and was built at the bulk's r²SCAN+rVV10 lattice constants. Its lowest two layers are held, as is the underside's ending of H. The top's reconstruction and cover were chosen, and weren't tested against others. For this record DFT relaxed all but the 64 held atoms of the slab's 169 (Ge₁₆Si₉₆C₃H₅₄), in a periodic cell of 15.37 by 15.37 Å at 90° (2.36 nm²) that is 27.5 Å high. Any DFT that went into making the slab beforehand, as for its lattice constants, was done in our DFT code, another plane-wave PAW code.", "dft": "Plane-wave PAW DFT in VASP 6.6.1, with a cutoff of 500 eV, the single k-point (0.25, 0.25), Gaussian smearing of 0.02 eV and a dipole correction. Each gas is one molecule in a box, at the same cutoff. The PAW datasets are VASP's C_GW_new, Ge_d, H_GW and Si, whose projectors are applied in real space on slabs. Structures were converged on r²SCAN+rVV10's own forces, to 0.03 eV/Å unless a doubt says otherwise, by our optimiser, in which a learned potential only chooses the next point. Each energy is then a single point from a fresh start, with its total moment held at a whole number. Where a closed shell on a slab had orbitals that polarise easily, or a narrow gap, a start with opposed moments was tried too, and a triplet if that won, if the gap was narrow or, in r²SCAN+rVV10, if one atom had filled and empty levels close together. A molecule with a small gap was tried at other total moments. Other methods began from r²SCAN+rVV10's moments, and on a slab kept an open shell's total. The lowest state is given, and that search can miss a lower one. The values in HSE06-D3(BJ), rev-vdW-DF2 and RPBE are such single points on r²SCAN+rVV10's structures, and not those methods' own minima or saddles. RPBE has no dispersion term, so can put a state that dispersion binds, as it does a large adsorbed molecule, far too high. Short launches in RPBE start each run, seed its spins, and print the charges of r²SCAN+rVV10's orbitals, which they then hold still. Their energies and forces, of which VASP can warn, aren't used.", "search": "Paths were searched with the potential PET-MAD (PET-MAD-S 1.6, learned from r²SCAN without spin), with D3(BJ) added. From 2 choices of reacting atoms it relaxed 112 poses with the bonds half made, tried to climb from 17 of them to saddles, and drove the bonds from 10 other starts, and found 5 paths, repeats included. 2 of the lowest paths were then tried in DFT. A path, or another reaction altogether, may exist.", "zero_point_terms": "They are harmonic, from the vibrations of 15 atoms at and around the reacting bonds, with all the others held. Each is for r²SCAN+rVV10's own states, and needn't suit a method whose value is between others. DFT's are from central differences of 0.03 Å, which soften the turning of an X–H, so that a free H₂'s or HF's reads up to about 200i cm⁻¹. "}, "known_errors": ["Too few measurements were found to check this sort of step. Against 2 barriers to ethylene's leaving from ethyl groups on Si(001), with and without Ge, with zero-point terms added and the lowest of our mechanisms for each, r²SCAN+rVV10 was off by 0.06 eV on average (3% of their mean size), and too high in 1. On the same structures the error was 0.17 eV (9%) in HSE06-D3(BJ), 0.16 eV (8%) in rev-vdW-DF2, 0.59 eV (31%) in RPBE. Both references rest on desorption peaks with an assumed prefactor, and are uncertain by about 15%. These checks, and any counts of repeated searches, are from calculations in our DFT code, another code. On our DFT code's structures for 81 cases, VASP's barriers and energies differed from that code's by a mean 0.016 eV in r²SCAN+rVV10 (1.4% of their mean size), by 0.009 eV or less in HSE06-D3(BJ) and RPBE (under 1%), and by 0.031 eV in rev-vdW-DF2 (3%). In the 38 quickest of 64 cases that were repeated whole, r²SCAN+rVV10's values differed by a median 0.013 eV (1%). But three of those searches ended with another path or site, and had values up to fourfold, or 1.5 eV, apart.", "In 94 random steps of this kind, a second search with two to four times the tries found a path more than 0.1 eV lower, or one with no barrier, in 6, where barriers averaged 1.0 eV. Six slower ones hadn't ended, and neither search can find a mechanism that wasn't among its routes.", "In our DFT code, a finer k-mesh moved barriers and reaction energies by under 0.01 eV on average (under 1%), and by 0.17 eV at most.", "Energies are electronic ones, extrapolated to no smearing, with no zero-point, thermal or entropy terms and no spin–orbit coupling. They hold for this slab and coverage, and the slab's size wasn't varied for this case."], "reacting_bonds": {"where_the_product's_search_began": "the group's β H atom goes to the Ge atom that bore the alkyl", "bonds_to_form": ["H167–Ge11"], "bonds_to_break": ["C165–H167", "Ge11–C160"], "bonds_free_to_break_or_stay": ["Ge11–C165"]}, "outcome": "No path for this step was found, so the barrier is unknown. One search ended thus: “The search hadn't ended after 111 DFT calculations.” The product is the lowest that a separate search with the potential found, relaxed by DFT.", "values": [{"quantity": "barrier", "definition": "No path was found.", "eV": null}, {"quantity": "reaction energy", "definition": "The energy of the products apart less that of the surface before the step. It's negative where the step releases energy.", "eV": {"r²SCAN+rVV10": 1.44, "HSE06-D3(BJ)": 1.54, "rev-vdW-DF2": 1.32, "RPBE": 0.63}, "agreement": "The slab's 3 methods with dispersion agree on the sign, and span 0.22 eV, or 15% of r²SCAN+rVV10's value. RPBE, without dispersion, has the same sign as r²SCAN+rVV10.", "zero_point_term_to_add_eV": {"r²SCAN+rVV10": -0.18}}], "notes": ["HSE06-D3(BJ)'s exact exchange is on VASP's coarser grid (PRECFOCK = Fast). "], "states": {"about": "All of these are r²SCAN+rVV10's, unless a key names another method. An atom's number is its place in the cell, and a bonded neighbour is any atom within about 1.3 times the sum of the covalent radii, which at a saddle can be a mere contact. Energies count from the surface before the step, with any arriving gas far away. Stiff vibrations are the harmonic ones above 1300 cm⁻¹, of the atoms around the reacting bonds alone. A slab's gap and edges are those of the whole thin slab at its k-points, surface states and underside included, so they aren't the material's own. Those points omit Γ, so they can overstate even the slab's gap, and serve only to compare states. Where a molecule has no bound empty level, its LUMO is a state of its box. The dipole is the whole cell's, and is positive where its positive end is on top. Bader's charges are left out where their basins were doubtful, and on a slab with covalent bonds between like atoms, where their signs can mislead. Hirshfeld's are on another scale, and are usually several times smaller. ", "in_order": [{"state": "the surface before the step", "is": "a minimum", "energy_eV": 0.0, "lengths_Å": {"H167–Ge11": 3.16, "C165–H167": 1.09, "Ge11–C160": 1.99, "Ge11–C165": 2.92}, "bonded_neighbours_Å": {"Ge11": "C160 1.99, Si27 2.39, Si23 2.39, Ge12 2.49", "C160": "H169 1.10, C161 1.52, C165 1.52, Ge11 1.99", "C165": "H168 1.09, H167 1.09, H166 1.10, C160 1.52", "H167": "C165 1.09"}, "hirshfeld_charges_e": {"Ge11": 0.1, "C160": -0.08, "C165": -0.12, "H167": 0.03}, "gap_eV": {"r²SCAN+rVV10": 2.01, "HSE06-D3(BJ)": 2.45}, "band_edges_from_the_vacuum_eV": {"r²SCAN+rVV10": {"highest_filled": -5.18, "lowest_empty": -3.17}, "HSE06-D3(BJ)": {"highest_filled": -5.4, "lowest_empty": -2.96}}, "dipole_e_Å": 0.4}, {"state": "the surface after the step", "is": "a minimum", "lengths_Å": {"H167–Ge11": 1.54}, "stiff_vibrations_per_cm": [2063, 2068], "bonded_neighbours_Å": {"Ge11": "H167 1.54, Si23 2.38, Si27 2.38, Ge12 2.49", "H167": "Ge11 1.54"}, "hirshfeld_charges_e": {"Ge11": 0.06, "H167": -0.06}, "gap_eV": {"r²SCAN+rVV10": 2.01, "HSE06-D3(BJ)": 2.45}, "band_edges_from_the_vacuum_eV": {"r²SCAN+rVV10": {"highest_filled": -5.3, "lowest_empty": -3.29}, "HSE06-D3(BJ)": {"highest_filled": -5.52, "lowest_empty": -3.07}}, "dipole_e_Å": 0.24}, {"state": "the leaving gas", "is": "a molecule of C₃H₆", "bonded_neighbours_Å": {"C160": "H169 1.09, C165 1.33, C161 1.49", "C165": "H168 1.08, H166 1.09, C160 1.33"}, "hirshfeld_charges_e": {"C160": -0.03, "C165": -0.11}, "homo_lumo_gap_eV": {"r²SCAN+rVV10": 6.0, "HSE06-D3(BJ)": 6.57}}]}, "structures": {"about": "Positions in Å of the reacting groups and the atoms that hold them, with the vacuum along +z. The slab is periodic in its plane, so two bonded atoms may be printed a cell apart. The minima and saddles are r²SCAN+rVV10's.", "the surface before the step": "Ge11 8.42 7.69 15.07; Ge12 10.91 7.69 14.99; Si23 7.79 5.77 13.80; Si27 7.80 9.59 13.76; C160 7.83 7.84 16.96; C161 6.31 7.87 17.02; H162 5.95 8.00 18.05; H163 5.89 8.69 16.42; H164 5.89 6.93 16.64; C165 8.42 6.74 17.83; H166 8.14 6.90 18.88; H167 8.03 5.76 17.54; H168 9.51 6.70 17.78; H169 8.23 8.81 17.28", "the surface after the step": "Ge11 8.36 7.69 15.04; Ge12 10.85 7.69 15.04; Si23 7.78 5.76 13.76; Si27 7.78 9.61 13.76; H167 7.79 7.69 16.46"}, "run_times": ["relaxations with the learned potential PET-MAD and D3(BJ) (169 atoms): 40 s on 8 vCPUs (AMD EPYC).", "search for the step's paths with the learned potential PET-MAD and D3(BJ) (169 atoms): 3,947 s on 16 vCPUs (Intel Xeon).", "r²SCAN+rVV10 relaxation in VASP, with the learned potential PET-MAD choosing the steps, 2 runs (160 to 169 atoms): 1,250 to 3,562 s each on 32 vCPUs (AMD EPYC, Intel Xeon).", "r²SCAN+rVV10 single point in VASP, after a rough start in RPBE, 2 runs (160 to 169 atoms): 550 to 879 s each on 32 vCPUs (AMD EPYC, Intel Xeon).", "r²SCAN+rVV10 search for saddles and their ends in VASP, with the learned potential PET-MAD choosing the steps (169 atoms): 86,807 s on 32 vCPUs (AMD EPYC).", "search for the lowest product with the learned potential PET-MAD and D3(BJ) (169 atoms): 273 s on 16 vCPUs (AMD EPYC).", "r²SCAN+rVV10 relaxation of a molecule in VASP, with the learned potential PET-MAD choosing the steps (9 atoms): 139 s on 8 vCPUs (AMD EPYC).", "r²SCAN+rVV10 single point of a molecule in VASP, after a rough start in RPBE (9 atoms): 238 s on 8 vCPUs (AMD EPYC).", "rev-vdW-DF2 single point of a molecule in VASP, after a rough start in RPBE (9 atoms): 41 s on 8 vCPUs (AMD EPYC).", "RPBE single point of a molecule in VASP, after a rough start in RPBE (9 atoms): 24 s on 8 vCPUs (AMD EPYC).", "HSE06-D3(BJ) single point of a molecule in VASP, after a rough start in RPBE (9 atoms): 39 s on 8 vCPUs (AMD EPYC).", "rev-vdW-DF2 single point in VASP, after a rough start in RPBE, 2 runs (160 to 169 atoms): 738 to 769 s each on 16 vCPUs (AMD EPYC, Intel Xeon).", "RPBE single point in VASP, after a rough start in RPBE, 2 runs (160 to 169 atoms): 418 to 468 s each on 16 vCPUs (Intel Xeon).", "HSE06-D3(BJ) single point in VASP, after a rough start in RPBE, 2 runs (160 to 169 atoms): 2,013 to 2,151 s each on 32 vCPUs (AMD EPYC).", "r²SCAN+rVV10 force constants by finite differences in VASP, 2 runs (160 to 169 atoms): 8,306 to 16,637 s each on 32 vCPUs (Intel Xeon).", "r²SCAN+rVV10 force constants by finite differences in VASP (9 atoms): 1,444 s on 8 vCPUs (AMD EPYC)."]}